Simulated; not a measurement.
{"formula": "Mn4FeGe", "space_group": "Cmmm", "property": "magnetic ground state among collinear orders", "method": {"name": "r²SCAN", "program": "dft", "known_error": "On metals of V to Ni other than oxides and halides in our tests, it told rightly whether a magnet has a net moment or is an antiferromagnet in 82 of 96, made strong magnets' net moments 14% too large on average, and gave moments to 13 of 22 that have no magnetic order. Its competing phases and elements may have used any of our builds. Put on one zero, their energies agreed within 0.13 meV per atom in nine of ten, but about one magnetic run in fifty ended in another state."}, "notes": ["The moments are spins alone, and a site's is that within a sphere whose radius is about 0.4 of its atom's shortest bond.", "A label such as Mn1 counts that element's sites, in the structure's order.", "r²SCAN puts the magnetic metals Cr, Fe and Co too low in energy beside many of their compounds, so one that has been made can seem unstable, most of all where that element is among its competing phases.", "Plain r²SCAN's moments in the antiferromagnetic metals that we tested were about right where the measured ones are large, but 1 to 2 μB too high where those are about 2 μB or less. Plain r²SCAN also gives moments, small or large, to many metals that have no magnetic order.", "r²SCAN's large moments on Mn made several metals' volumes over 5% too large in our tests."], "caution": "Some of these results are doubtful; see the notes after them.", "structure": {"cell": {"a": 4.278, "b": 8.741, "c": 4.281}, "sites": [["Mn", "4i", 0, 0.3336, 0], ["Mn", "4j", 0, 0.1668, 0.5], ["Fe", "2a", 0, 0, 0], ["Ge", "2c", 0.5, 0, 0.5]], "relaxed_in": "r²SCAN", "starting_structure": "a calculated one from the Alexandria database"}, "values": {"magnetic_order": "antiferromagnetic", "kind_of_order_is_decided_in_this_method": true, "net_moment_μB_per_formula_unit": 0.0, "site_moments_μB": {"Mn1": [3.41, -3.41], "Mn2": [3.42, -3.42], "Fe": [2.41, -2.41], "Ge": [0.07, -0.07]}, "list_of_orders": [{"order": "the ground state's order (spins opposed in none of the Fe–Mn1 pairs at 2.59 Å, all of the Mn2–Mn2 pairs at 2.59 Å and all of the Mn1–Mn2 pairs at 2.59 Å)", "energy_meV_per_magnetic_atom": -203}, {"order": "spins opposed in half of the Fe–Mn1 pairs at 2.59 Å, all of the Mn2–Mn2 pairs at 2.59 Å and all of the Mn1–Mn2 pairs at 2.59 Å", "energy_meV_per_magnetic_atom": -146}, {"order": "spins opposed in all of the Fe–Mn1 pairs at 2.59 Å, none of the Mn2–Mn2 pairs at 2.59 Å and all of the Mn1–Mn2 pairs at 2.59 Å", "energy_meV_per_magnetic_atom": -69}, {"order": "parallel spins", "energy_meV_per_magnetic_atom": 0}, {"order": "Fe opposed to Mn (spins opposed in all of the Fe–Mn1 pairs at 2.59 Å, none of the Mn2–Mn2 pairs at 2.59 Å and none of the Mn1–Mn2 pairs at 2.59 Å) (3.0 μB on Fe)", "energy_meV_per_magnetic_atom": 6.1}]}, "ground_state": {"method": "r²SCAN", "program": "dft", "energy_above_hull_meV_per_atom": 26}, "notes_on_the_results": {"notes": ["By their coarse meshes of k-points, the list's energies can be several meV off.", "Spins are opposed in all of the Mn2–Mn2 pairs at 2.59 Å and in none of the Fe–Mn2 pairs at 2.59 Å. The spins form (010) layers 1.5 Å apart, three up and three down.", "This is the lowest state found from 51 collinear starts. The list's distances and energies, per Mn or Fe atom, are from rougher runs with fewer k-points, on one structure close to the final one. With the two compared states relaxed and with the full k-points, this state lies 164 meV per Mn or Fe atom below parallel spins. The list leaves out further states, from −26 up."]}}